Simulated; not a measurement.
{"title": "Dissociative adsorption, on bare Pt(111): WCl₅ dissociates at its bond to Cl", "sort": "dissociative adsorption", "process": "Steps of this sort occur in chemical vapour and atomic layer deposition. These molecules and this surface are one of many combinations that were calculated for comparison, and need not be a working process.", "equation": "WCl₅ → WCl₄* + Cl*", "notation": "A star marks what is bound to the surface.", "surface": "bare Pt(111)", "molecules": ["WCl₅, tungsten pentachloride"], "series": [{"series": "on several surfaces: WCl₅ dissociates at its bond to Cl", "what_changes": "the surface", "here": "bare Pt(111)"}, {"series": "on bare Pt(111): MCl₅ dissociates at its bond to Cl", "what_changes": "the central atom M", "here": "W"}, {"series": "on bare Pt(111): WCl₅ loses one Cl after another, the first as it arrives from the gas", "what_changes": "the number of ligands already lost", "here": 0}], "method": {"slab": "The slab was cut from the bulk crystal, with 4 atomic layers. The lowest 2 are held at the bulk's places. The cell has r²SCAN+rVV10's own lattice constants. For this record DFT relaxed all but the 32 held atoms of the slab's 64 (Pt₆₄), in a periodic cell of 11.10 by 11.10 Å at 120° (1.07 nm²) that is 25 Å high.", "dft": "Plane-wave PAW DFT in our DFT code, with a cutoff of 570 eV (around which the plane waves fade out), a 3×3 mesh of k-points centred on Γ, Gaussian smearing of 0.2 eV and a dipole correction. Each gas is one molecule in a box, at the same cutoff. Structures were converged on r²SCAN+rVV10's own forces, to 0.03 eV/Å unless a doubt says otherwise, by our optimiser, in which a learned potential only chooses the next point. Each energy is then a single point with a search for lower electronic states, magnetic ones included. The values in rev-vdW-DF2 and RPBE are such single points on r²SCAN+rVV10's structures, and not those methods' own minima or saddles. RPBE has no dispersion term, so can put a state that dispersion binds, as it does a large adsorbed molecule, far too high.", "search": "Paths were searched with the potential PET-MAD (PET-MAD-S 1.6, learned from r²SCAN without spin), with D3(BJ) added. From 6 choices of reacting atoms it relaxed 216 poses with the bonds half made, tried to climb from 32 of them to saddles, and drove the bonds from 20 other starts, and found 30 paths, repeats included. The choices were of these sorts: over one Pt atom; with the molecule's W brought to a Pt atom bonded to nine Pt, and its Cl to a Pt atom bonded to nine Pt; with only the ligand brought to a Pt atom bonded to nine Pt. A second learned potential made 177 further searches for saddles and relaxed 200 poses of the adsorbed gas. 9 of the lowest paths were then tried in DFT. The record gives one that runs downhill from the gas if there is one, and otherwise the lowest, preferring those without side reactions. Each saddle has a negative curvature in DFT, and was followed down on both sides. A lower path, or another reaction altogether, may exist. Any barrier between the gas and the path's start wasn't searched for in DFT.", "zero_point_terms": "They are harmonic, from the vibrations of 7 atoms at and around the reacting bonds, with all the others held. Each is for r²SCAN+rVV10's own states, and needn't suit a method whose value is between others.", "warnings": "The optimiser's points go through the program's interface for dynamics, which can warn of a trajectory's energy whenever the search jumps to an unrelated structure. A real change of electronic state at a given structure shows against its single point, and is then listed as a doubt."}, "known_errors": ["This sort of step missed our check against measurements. Against 10 barriers from the gas to the dissociation of H₂, CH₄ and NH₃ on elemental metals, derived from experiments, r²SCAN+rVV10 was off by 0.34 eV on average (55% of their mean size), and too low in 9. Of 24 differences over 0.3 eV between those cases, r²SCAN+rVV10 had the right sign in 24, and was off by 0.26 eV (35%) on average. Most of the references are for a rigid face, where ours relaxes. That of H₂ on Ru is on the way in from the gas, where ours is a later saddle. No precursor was checked.", "In 97 random steps of this kind, searched with one potential, a second search with twice the tries found a path more than 0.1 eV lower, or one with no barrier, in 16, where barriers averaged 0.9 eV. Three slower ones hadn't ended, and neither search can find a mechanism that wasn't among its routes.", "On our structures, mostly of non-metals, VASP's single points repeated 133 of r²SCAN+rVV10's barriers to 0.008 eV on average (1% of their mean size), and 159 reaction energies to 0.012 eV (1%). A finer k-mesh moved such values by under 0.01 eV on average (under 1%), and by 0.17 eV at most.", "Energies are electronic ones, extrapolated to no smearing, with no zero-point, thermal or entropy terms and no spin–orbit coupling. They hold for this slab and coverage, and the slab's size wasn't varied for this case."], "doubts": ["Some of these results are doubtful; see the notes after them."], "reacting_bonds": {"site_and_mechanism": "with only the ligand brought to a Pt atom bonded to nine Pt", "bonds_to_break": ["W65–Cl67"], "pairs_that_the_search_drew_together": ["Cl67–Pt60"]}, "outcome": "Two saddles were found on the path.", "values": [{"quantity": "barrier", "definition": "The energy of saddle 2 less that of intermediate 1. It's the path's largest rise from a minimum to a later saddle. In RPBE, another of the path's saddles or minima gives a larger value, which is the one given.", "eV": {"r²SCAN+rVV10": 0.24, "rev-vdW-DF2": 0.09, "RPBE": 0.11}, "agreement": "The slab's 2 methods with dispersion span 0.15 eV, or 62% of r²SCAN+rVV10's value.", "zero_point_term_to_add_eV": {"r²SCAN+rVV10": -0.01}}, {"quantity": "saddle's energy from the gas", "definition": "The energy of saddle 2 less that of the reactants apart. It's negative where the saddle lies below the gas's level. In rev-vdW-DF2 and RPBE, another of the path's saddles or minima gives a larger value, which is the one given.", "eV": {"r²SCAN+rVV10": -2.71, "rev-vdW-DF2": -2.24, "RPBE": 0.0}, "agreement": "The slab's 2 methods with dispersion agree on the sign, and span 0.47 eV, or 17% of r²SCAN+rVV10's value.", "zero_point_term_to_add_eV": {"r²SCAN+rVV10": 0.01}}, {"quantity": "reverse barrier", "definition": "The energy of saddle 2 less that of the path's end. It's the largest such rise on the way back from the path's end. In rev-vdW-DF2 and RPBE, another of the path's saddles or minima gives a larger value, which is the one given.", "eV": {"r²SCAN+rVV10": 0.68, "rev-vdW-DF2": 0.64, "RPBE": 0.75}, "agreement": "The slab's 2 methods with dispersion span 0.04 eV, or 6% of r²SCAN+rVV10's value.", "zero_point_term_to_add_eV": {"r²SCAN+rVV10": 0.0}}, {"quantity": "adsorption energy", "definition": "The energy of intermediate 1 less that of the reactants apart. It's negative where the gas binds, before it reacts. Only places near the reacting sites were searched.", "eV": {"r²SCAN+rVV10": -2.95, "rev-vdW-DF2": -2.42, "RPBE": -0.17}, "agreement": "The slab's 2 methods with dispersion agree on the sign, and span 0.53 eV, or 18% of r²SCAN+rVV10's value. RPBE, without dispersion, has the same sign as r²SCAN+rVV10.", "zero_point_term_to_add_eV": {"r²SCAN+rVV10": 0.03}}, {"quantity": "reaction energy", "definition": "The energy of the path's end less that of the reactants apart. It's negative where the step releases energy. The product is the minimum in which this path ends, and may not be the lowest.", "eV": {"r²SCAN+rVV10": -3.39, "rev-vdW-DF2": -2.88, "RPBE": -0.75}, "agreement": "The slab's 2 methods with dispersion agree on the sign, and span 0.51 eV, or 15% of r²SCAN+rVV10's value. RPBE, without dispersion, has the same sign as r²SCAN+rVV10.", "zero_point_term_to_add_eV": {"r²SCAN+rVV10": 0.02}}, {"quantity": "reaction energy to the lowest product found", "definition": "The same equation's energy, to the lowest product of a separate search over sites and conformers, which a learned potential proposed and DFT relaxed. No path to that product was calculated. This case's series take this value. Its route or site, before it relaxed: with only the ligand brought to a Pt atom bonded to nine Pt. In it W65 is bonded to Cl69, Cl70, Cl68, Pt58, Pt57, Cl66 and Pt62; Cl67 is bonded to Pt59, Pt64 and Pt60.", "eV": {"r²SCAN+rVV10": -3.44, "rev-vdW-DF2": -2.92, "RPBE": -0.78}, "agreement": "The slab's 2 methods with dispersion agree on the sign, and span 0.52 eV, or 15% of r²SCAN+rVV10's value. RPBE, without dispersion, has the same sign as r²SCAN+rVV10."}], "rate_constants": {"about": "log₁₀ of rates in s⁻¹ over one saddle at one site, by harmonic transition-state theory. Each takes its method's energies, and r²SCAN+rVV10's quantum vibrations of the atoms that the zero-point terms cover, with those under 50 cm⁻¹ raised to that. The spread is that of the methods with dispersion. It isn't the whole error, since tunnelling, other paths, anharmonic motion and the other atoms' entropy are left out. None is given where a barrier is too low for the theory, or from a molecule that the method binds by under 3kT. They haven't been checked against measurements, and aren't rates of growth or etching.", "tables": [{"of": "From intermediate 1 over saddle 2. The molecule can desorb instead, so this doesn't rank gases by how readily they react. In RPBE another saddle or minimum gives a larger rise, so there the step is probably slower.", "rates": [{"celsius": 100, "log10_per_second": {"r²SCAN+rVV10": 10.1, "rev-vdW-DF2": null, "RPBE": null}}, {"celsius": 200, "log10_per_second": {"r²SCAN+rVV10": 10.8, "rev-vdW-DF2": null, "RPBE": null}}, {"celsius": 300, "log10_per_second": {"r²SCAN+rVV10": 11.2, "rev-vdW-DF2": null, "RPBE": null}}, {"celsius": 400, "log10_per_second": {"r²SCAN+rVV10": 11.5, "rev-vdW-DF2": null, "RPBE": null}}]}, {"of": "Backwards from the path's end over saddle 2. In rev-vdW-DF2 and RPBE another saddle or minimum gives a larger rise, so there the step is probably slower.", "rates": [{"celsius": 100, "log10_per_second": {"r²SCAN+rVV10": 3.3, "rev-vdW-DF2": 5.1, "RPBE": 5.7}, "spread_in_decades": 1.8}, {"celsius": 200, "log10_per_second": {"r²SCAN+rVV10": 5.3, "rev-vdW-DF2": 6.7, "RPBE": 7.2}, "spread_in_decades": 1.4}, {"celsius": 300, "log10_per_second": {"r²SCAN+rVV10": 6.6, "rev-vdW-DF2": 7.7, "RPBE": 8.1}, "spread_in_decades": 1.1}, {"celsius": 400, "log10_per_second": {"r²SCAN+rVV10": 7.4, "rev-vdW-DF2": 8.4, "RPBE": 8.8}, "spread_in_decades": 1.0}]}]}, "notes": ["In rev-vdW-DF2 the atoms' moments differ much from r²SCAN+rVV10's in the path's start, saddle 1 and intermediate 1.", "In RPBE the atoms' moments differ much from r²SCAN+rVV10's in the path's start, saddle 1 and intermediate 1."], "states": {"about": "All of these are r²SCAN+rVV10's, unless a key names another method. An atom's number is its place in the cell, and a bonded neighbour is any atom within about 1.3 times the sum of the covalent radii, which at a saddle can be a mere contact. Energies count from the surface before the step, with any arriving gas far away. An imaginary wavenumber is from DFT's curvature along a direction that the optimiser's model gave, so its size is a lower limit. Atoms' moments are Hirshfeld's. Where a molecule has no bound empty level, its LUMO is a state of its box. A d band's centre is taken from 10 eV below the Fermi level to 5 eV above. The dipole is the whole cell's, and is positive where its positive end is on top.", "in_order": [{"state": "the surface before the step", "is": "a minimum", "bonded_neighbours_Å": {"Pt60": "9 Pt at 2.77 to 2.79"}, "bader_charges_e": {"Pt60": -0.05}, "work_function_eV": 5.82, "d_band_centres_from_the_fermi_level_eV": {"Pt60": -2.43}, "dipole_e_Å": 0.0}, {"state": "the arriving gas", "is": "a molecule of WCl₅", "lengths_Å": {"W65–Cl67": 2.24}, "bonded_neighbours_Å": {"W65": "Cl70 2.23, Cl69 2.23, Cl67 2.24, Cl68 2.31, Cl66 2.31", "Cl67": "W65 2.24"}, "bader_charges_e": {"W65": 2.25, "Cl67": -0.43}, "moments_muB": {"molecule": 1.0, "W65": 0.74}, "homo_lumo_gap_eV": {"r²SCAN+rVV10": 0.53}}, {"state": "the path's start", "is": "a minimum", "energy_eV": -2.87, "lengths_Å": {"W65–Cl67": 2.41, "Cl67–Pt60": 2.41}, "bonded_neighbours_Å": {"Pt60": "Cl67 2.41, 9 Pt at 2.71 to 2.89", "W65": "Cl69 2.32, Cl68 2.38, Cl67 2.41, Cl70 2.42, Cl66 2.59, Pt64 2.43, Pt61 2.92", "Cl67": "W65 2.41, Pt60 2.41"}, "bader_charges_e": {"Pt60": 0.07, "W65": 1.98, "Cl67": -0.43, "sum over the atoms from the gas": -0.18}, "moments_muB": {"cell": -1.04, "Pt60": -0.02, "W65": 0.87, "Cl67": 0.05}, "work_function_eV": 5.87, "dipole_e_Å": -0.03, "other_bonds_since_the_reactants": "Pt49–Cl70, Pt61–W65, Pt61–Cl68, Pt63–Cl66 and Pt64–W65 formed"}, {"state": "saddle 1", "is": "a saddle", "energy_eV": -2.77, "lengths_Å": {"W65–Cl67": 2.49, "Cl67–Pt60": 2.38}, "imaginary_wavenumber_per_cm": 58, "bonded_neighbours_Å": {"Pt60": "Cl67 2.38, 9 Pt at 2.70 to 2.88", "W65": "Cl69 2.32, Cl70 2.39, Cl68 2.39, Cl67 2.49, Cl66 2.52, Pt64 2.50, Pt61 2.82, Pt49 2.91", "Cl67": "Pt60 2.38, W65 2.49"}, "bader_charges_e": {"Pt60": 0.1, "W65": 1.95, "Cl67": -0.41, "sum over the atoms from the gas": -0.19}, "moments_muB": {"cell": -2.31, "Pt60": -0.02, "W65": 0.82, "Cl67": 0.03}, "work_function_eV": 5.91, "dipole_e_Å": -0.05, "other_bonds_since_the_reactants": "Pt49–W65, Pt49–Cl70, Pt61–W65, Pt61–Cl68, Pt63–Cl66 and Pt64–W65 formed"}, {"state": "intermediate 1", "is": "a minimum", "energy_eV": -2.95, "lengths_Å": {"W65–Cl67": 2.53, "Cl67–Pt60": 2.39}, "bonded_neighbours_Å": {"Pt60": "Cl67 2.39, 9 Pt at 2.74 to 2.87", "W65": "Cl69 2.32, Cl68 2.40, Cl70 2.40, Cl67 2.53, Cl66 2.53, Pt64 2.52, Pt61 2.78, Pt49 2.79", "Cl67": "Pt60 2.39, W65 2.53"}, "bader_charges_e": {"Pt60": 0.1, "W65": 1.94, "Cl67": -0.41, "sum over the atoms from the gas": -0.16}, "moments_muB": {"cell": -1.17, "Pt60": -0.01, "W65": 0.78, "Cl67": 0.03}, "work_function_eV": 5.91, "dipole_e_Å": -0.05, "other_bonds_since_the_reactants": "Pt49–W65, Pt49–Cl70, Pt52–Cl66, Pt61–W65, Pt61–Cl68 and Pt64–W65 formed"}, {"state": "saddle 2", "is": "a saddle", "energy_eV": -2.71, "lengths_Å": {"W65–Cl67": 3.13, "Cl67–Pt60": 2.29}, "imaginary_wavenumber_per_cm": 81, "bonded_neighbours_Å": {"Pt60": "Cl67 2.29, 9 Pt at 2.75 to 2.83", "W65": "Cl69 2.28, Cl70 2.30, Cl68 2.32, Cl66 2.66, Pt64 2.54, Pt49 2.66, Pt61 2.70", "Cl67": "Pt60 2.29"}, "bader_charges_e": {"Pt60": 0.14, "W65": 2.01, "Cl67": -0.38, "sum over the atoms from the gas": -0.04}, "work_function_eV": 5.88, "dipole_e_Å": -0.04, "other_bonds_since_the_reactants": "Pt49–W65, Pt52–Cl66, Pt61–W65, Pt61–Cl68 and Pt64–W65 formed"}, {"state": "the path's end", "is": "a minimum", "energy_eV": -3.39, "lengths_Å": {"W65–Cl67": 4.83, "Cl67–Pt60": 2.48}, "bonded_neighbours_Å": {"Pt60": "Cl67 2.48, 9 Pt at 2.67 to 2.94", "W65": "Cl70 2.27, Cl69 2.28, Cl68 2.30, Cl66 2.64, Pt61 2.59, Pt64 2.62, Pt49 2.64", "Cl67": "Pt56 2.46, Pt60 2.48, Pt55 2.48"}, "bader_charges_e": {"Pt60": 0.05, "W65": 1.99, "Cl67": -0.32, "sum over the atoms from the gas": -0.06}, "work_function_eV": 5.69, "dipole_e_Å": 0.08, "other_bonds_since_the_reactants": "Pt49–W65, Pt52–Cl66, Pt55–Cl67, Pt56–Cl67, Pt61–W65 and Pt64–W65 formed"}]}, "structures": {"about": "Positions in Å of the reacting groups and the atoms that hold them, with the vacuum along +z. The slab is periodic in its plane, so two bonded atoms may be printed a cell apart. The minima and saddles are r²SCAN+rVV10's.", "the path's start": "Pt49 11.16 6.45 12.86; Pt52 12.54 4.01 12.73; Pt55 5.50 1.58 12.77; Pt56 4.12 4.01 12.79; Pt60 6.83 3.98 12.87; Pt61 8.28 6.43 12.96; Pt63 11.04 1.65 12.93; Pt64 9.71 4.00 12.76; W65 9.28 4.66 15.06; Cl66 10.59 2.43 15.19; Cl67 7.15 3.55 15.22; Cl68 8.10 6.70 15.36; Cl69 9.46 4.39 17.35; Cl70 11.31 5.97 15.22", "saddle 1": "Pt49 11.14 6.42 12.94; Pt52 12.57 4.01 12.77; Pt55 5.53 1.59 12.78; Pt56 4.16 4.02 12.81; Pt60 6.86 3.99 12.87; Pt61 8.29 6.45 12.95; Pt63 11.08 1.64 12.83; Pt64 9.65 3.99 12.72; W65 9.61 5.04 14.99; Cl66 11.21 3.08 15.10; Cl67 7.49 3.76 15.16; Cl68 8.20 6.94 15.32; Cl69 9.58 4.71 17.29; Cl70 11.50 6.46 15.32", "saddle 2": "Pt49 11.12 6.38 12.87; Pt52 12.51 3.95 12.84; Pt55 5.54 1.54 12.77; Pt56 4.15 3.98 12.77; Pt60 6.90 3.94 12.84; Pt61 8.33 6.38 12.93; Pt63 11.08 1.53 12.78; Pt64 9.71 3.96 12.95; W65 9.80 5.46 15.00; Cl66 12.08 4.09 15.12; Cl67 7.13 3.85 15.12; Cl68 8.12 6.91 15.66; Cl69 9.67 4.27 16.94; Cl70 11.27 7.07 15.76", "the path's end": "Pt49 11.12 6.42 12.88; Pt52 12.47 3.98 12.88; Pt55 5.57 1.48 12.79; Pt56 4.09 4.06 12.78; Pt60 7.02 4.04 12.77; Pt61 8.37 6.43 12.94; Pt63 11.09 1.55 12.79; Pt64 9.75 3.99 12.87; W65 9.74 5.57 14.97; Cl66 12.05 4.30 15.17; Cl67 5.54 3.21 14.58; Cl68 7.86 6.56 15.87; Cl69 9.10 3.67 16.04; Cl70 10.98 7.11 16.08"}, "notes_on_the_results": {"doubts": ["The program warned of the electronic state or energy of the lowest product (unconfirmed state).", "The program warned of the electronic state or energy of the surface before the step (unconfirmed nonmagnetic state).", "The program warned of the electronic state or energy of the path's start (unconfirmed state).", "The program warned of the electronic state or energy of saddle 1 (unconfirmed state).", "The program warned of the electronic state or energy of intermediate 1 (unconfirmed state).", "The program warned of the electronic state or energy of saddle 2 (unconfirmed state).", "The program warned of the electronic state or energy of the path's end (unconfirmed state)."]}, "run_times": ["search for the step's paths with the learned potential PET-MAD and D3(BJ) (70 atoms): 3,043 s on 16 vCPUs (AMD EPYC).", "first guesses at the step's saddles with the learned potential PET-MAD and D3(BJ) (70 atoms): 283 s on 16 vCPUs (AMD EPYC).", "searches for saddles and their ends with a learned potential, and not DFT, 3 runs (70 atoms): 27 to 74 s each on one shared H100.", "turning groups about their bonds, with no energies: 4 s on 4 vCPUs (AMD EPYC).", "relaxations with a learned potential, and not DFT, 2 runs (70 atoms): 24 to 39 s each on one shared H100.", "checks of the proposed structures with the learned potential PET-MAD and D3(BJ), 2 runs (70 atoms): 14 to 118 s each on 8 vCPUs (AMD EPYC, Intel Xeon).", "r²SCAN+rVV10 relaxation in our DFT code, with the learned potential PET-MAD choosing the steps (64 atoms): 84 s on 16 vCPUs (AMD EPYC).", "r²SCAN+rVV10 single point in our DFT code, with a search for lower electronic states (64 atoms): 1,506 s on 16 vCPUs (AMD EPYC).", "r²SCAN+rVV10 relaxation of a molecule in our DFT code, with the learned potential PET-MAD choosing the steps (6 atoms): 1,051 s on 8 vCPUs (Intel Xeon).", "r²SCAN+rVV10 single point of a molecule in our DFT code, with a search for lower electronic states (6 atoms): 165 s on 8 vCPUs (Intel Xeon).", "r²SCAN+rVV10 search for saddles and their ends in our DFT code, with the learned potential PET-MAD choosing the steps (70 atoms): 44,434 s on 32 vCPUs (Intel Xeon).", "r²SCAN+rVV10 single point in our DFT code, with a search for lower electronic states, 13 runs (70 atoms): 861 to 2,955 s each on 32 vCPUs (AMD EPYC, AMD EPYC 9755, Intel Xeon).", "r²SCAN+rVV10 relaxation in our DFT code, with the learned potential PET-MAD choosing the steps, 8 runs (70 atoms): 955 to 4,115 s each on 32 vCPUs (AMD EPYC, Intel Xeon).", "search for the lowest product with the learned potential PET-MAD and D3(BJ) (70 atoms): 543 s on 16 vCPUs (AMD EPYC).", "rev-vdW-DF2 single point in our DFT code, with a search for lower electronic states, 2 runs (64 to 70 atoms): 333 to 354 s each on 16 vCPUs (AMD EPYC).", "RPBE single point in our DFT code, with a search for lower electronic states, 2 runs (64 to 70 atoms): 292 to 463 s each on 16 vCPUs (AMD EPYC).", "rev-vdW-DF2 single point of a molecule in our DFT code, with a search for lower electronic states (6 atoms): 40 s on 8 vCPUs (AMD EPYC).", "RPBE single point of a molecule in our DFT code, with a search for lower electronic states (6 atoms): 82 s on 8 vCPUs (Intel Xeon).", "rev-vdW-DF2 single points on 5 structures in our DFT code, with a search for lower electronic states (70 atoms): 1,904 s on 32 vCPUs (Intel Xeon).", "RPBE single points on 5 structures in our DFT code, with a search for lower electronic states (70 atoms): 1,970 s on 32 vCPUs (Intel Xeon).", "r²SCAN+rVV10 force constants by finite differences in our DFT code, 3 runs (64 to 70 atoms): 145 to 3,164 s each on 16 vCPUs (AMD EPYC, AMD EPYC 9755, Intel Xeon).", "r²SCAN+rVV10 force constants by finite differences in our DFT code (6 atoms): 312 s on 8 vCPUs (AMD EPYC).", "r²SCAN+rVV10 force constants by finite differences in our DFT code, 3 runs (70 atoms): 2,723 to 5,572 s each on 32 vCPUs (AMD EPYC, Intel Xeon)."]}